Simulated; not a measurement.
{"material": "amorphous Hf₆₄Zr₃₆ oxide", "family": "amorphous high-κ oxides", "design": {"base": "Zr", "second": "Hf", "second_percent": 64, "third": null, "third_percent": 0, "fourth": null, "fourth_percent": 0, "nitrogen": 0}, "nominal_atomic_percent": {"Hf": 21.33, "O": 66.67, "Zr": 12.0}, "method": "The learned potential PET-MAD-S 1.6 cooled 6 melts of about 100 atoms (starting temperature 4300 to 4500 K) at 95 to 290 K/ps, with its pressure corrected to DFT's, to 45% of their starting temperature, and then to 300 K in a few ps. r²SCAN+rVV10 then relaxed each glass's atoms and volume at 0 K. Springs kept the hot anions from pairing. So fast a quench leaves more disorder than a real glass has, and the composition may really crystallise or unmix. VASP then calculated the cells in r²SCAN+rVV10 at one k-point, without spin. A learned potential proposes how the ions follow a strain or a field, and directions in which it slides are pinned. That can leave one cell's modulus a fifth too high. The moduli are Voigt's averages, an upper bound. Neighbours are counted within 1.32 times the cation's usual distance to its three nearest anions, and their means are over the cations. The mean bond length averages each kind of bond's median. The formation energy is from the elements' crystals and molecules, with no correction. The electrons' responses are plain r²SCAN's. The spectrum is of independent electrons on a finer mesh, with the empty bands raised by HSE06's shift. Tauc's line is fitted where α is 30,000 to 200,000 per cm, and no gap is given where it ends well below the cells' lowest transitions. The index is at 633 nm, from ε∞ in a finite field, with that spectrum's dispersion.", "check_against_measurements": {"summary": "Against measurements on dense films and bulk glasses of oxides and oxynitrides, this method's mean error, and its root-mean-square error in a change, were: density 1% low and 5% (45 cases); Young's modulus 18% low and 21% (29 cases); index 1% high and 3% (34 cases); dielectric constant κ 3% low and 37% (76 cases); Tauc gap 13% low and 23% (31 cases, and 1 with no value). Over amorphous materials of all sorts, they were 1% high and 2% for 50 bond lengths, and 1% high and 13% for 53 coordination numbers. No formation energy or thermal conductivity was compared.", "properties": {"density": {"bar": "met", "least_change_taken_as_resolved": "12%"}, "Young's modulus": {"bar": "missed, with an error in a change of 21% (23% among films), against a bar of 11% and 64% for predicting no change", "least_change_taken_as_resolved": "26%"}, "refractive index": {"bar": "missed, with an error in a change of 4.1% among films, against a bar of 3.5% and 19% for predicting no change", "least_change_taken_as_resolved": "7%"}, "dielectric constant κ": {"bar": "missed, with an error in a change of 37% (45% among films), against a bar of 15% and 90% for predicting no change", "least_change_taken_as_resolved": "57%"}, "Tauc gap": {"bar": "missed, with an error in a change of 23%, against a bar of 9% and 39% for predicting no change", "least_change_taken_as_resolved": "26%"}, "mean bond length": {"bar": "missed, with an error in a change of 2.7% among films, against a bar of 2% and 22% for predicting no change", "least_change_taken_as_resolved": "4%"}, "mean coordination number": {"bar": "missed, with an error in a change of 13% (15% among films), against a bar of 10% and 69% for predicting no change", "least_change_taken_as_resolved": "17%"}}}, "known_limit": "In the comparison with measurements, five of nine films with much La or Zr had a calculated κ of 1.6 to 1.8 times the measured one, though two of LaLuO₃ had a third too little. So a rise in κ that comes from adding either may not be real.", "density_g_per_cm3": {"mean": 8.02, "standard_error": 0.057, "cells": 6}, "youngs_modulus_gpa": {"mean": 147.718, "standard_error": 7.966, "cells": 6}, "refractive_index": {"mean": 2.126, "standard_error": 0.009, "cells": 4}, "static_dielectric_constant": {"mean": 21.071, "standard_error": 0.425, "cells": 4}, "tauc_gap_ev": {"mean": 5.23, "standard_error": 0.03, "cells": 4}, "mean_coordination": {"mean": 6.395, "standard_error": 0.052, "cells": 6}, "mean_bond_length_angstrom": {"mean": 2.114, "standard_error": 0.004, "cells": 6}, "formation_energy_ev_per_atom": {"mean": -3.696, "standard_error": 0.008, "cells": 6}, "neighbours": {"Hf": {"O": {"number": 6.383, "median_distance_angstrom": 2.108}}, "O": {"Hf": {"number": 2.042, "median_distance_angstrom": 2.108}, "Zr": {"number": 1.155, "median_distance_angstrom": 2.126}}, "Zr": {"O": {"number": 6.417, "median_distance_angstrom": 2.126}}}, "spectrum": {"note": "Near and below the gap it includes the defect states that so fast a quench leaves.", "photon_energy_ev": [4.2, 4.7, 5.2, 5.7, 6.2, 6.7, 7.2, 7.7, 8.2], "epsilon_2": [0.0, 0.0, 0.038, 0.346, 1.313, 2.895, 4.275, 5.248, 5.675]}, "notes_on_the_results": {"remarks": ["2 of the 6 melts showed Bragg peaks at first, and ended amorphous only when cooled again, faster.", "HSE06's highest filled and lowest empty levels at Γ, which may be a defect's, lie 5.13, 4.89, 5.06, 4.89 eV apart in the cells. It puts the six levels on each side of the gap 1.12 eV further apart, on average, than r²SCAN does.", "Tauc's line is fitted to the cells' mean r²SCAN spectrum of independent electrons, raised by that much, where α is 30,000 to 200,000 cm⁻¹. α first reaches 10,000 cm⁻¹ at 5.40 eV and 100,000 cm⁻¹ at 6.05 eV.", "The cells' own indices are 2.130, 2.100, 2.130, 2.144, and those cells' mean density is 7.970 g/cm³."]}, "run_times": ["melt and quench on the learned potential PET-MAD-S 1.6, 6 runs (99 to 102 atoms): 6,183 to 7,429 s each on 4 vCPUs (AMD EPYC).", "r²SCAN+rVV10 relaxation in VASP, 6 runs (99 to 102 atoms): 287 to 1,202 s each on 16 vCPUs (AMD EPYC, Intel Xeon).", "r²SCAN response to a field in VASP, 4 runs (99 to 102 atoms): 1,475 to 4,545 s each on 16 vCPUs (AMD EPYC).", "r²SCAN+rVV10 force constants in VASP, 4 runs (99 to 102 atoms): 515 to 821 s each on 16 vCPUs (AMD EPYC, Intel Xeon).", "r²SCAN+rVV10 elastic constants in VASP, 6 runs (99 to 102 atoms): 889 to 1,185 s each on 16 vCPUs (AMD EPYC, Intel Xeon).", "HSE06 levels in VASP, 4 runs (99 to 102 atoms): 216 to 321 s each on 16 vCPUs (AMD EPYC).", "r²SCAN optical spectrum in VASP, 4 runs (99 to 102 atoms): 567 to 594 s each on 16 vCPUs (AMD EPYC, Intel Xeon)."]}